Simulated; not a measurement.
{"formula": "Ba4Ga4SnSe12", "space_group": "P-42_1c", "property": "the gap and the moments in a hybrid functional", "method": {"name": "a hybrid functional, starting from the crystal as relaxed in r²SCAN+rVV10", "program": "dft", "settings": {"hybrid": "PBE0"}, "run_in": "PBE0", "as_run": ["The DFT code calculated the crystal as relaxed in r²SCAN+rVV10, with no atom moved, in PBE0, which has 25% exact exchange at every range, with the rest of exchange and correlation from PBE."], "in_general": "Bands and any moments are made self-consistent in the hybrid from the ground state's magnetic order, with atoms held and without spin–orbit coupling. The less a crystal screens, the more exact exchange it needs. In our tests against 125 nonmagnetic solids' measured gaps, HSE06 was mostly nearer where PBE0 gave under 5 eV, which averaged 0.5 too wide. PBE0 was nearer above. Beyond 6.5 eV both fell short. The DFT code gives the levels and the moments, and our own scripts find the band edges among them."}, "notes": ["The DFT code calculated the crystal as relaxed in r²SCAN+rVV10, with no atom moved, in PBE0, which has 25% exact exchange at every range, with the rest of exchange and correlation from PBE."], "values": {"band_gap_by_PBE0_in_eV": 3.1}, "structure": {"cell": {"a": 13.663, "c": 6.487}, "sites": [["Ba", "8e", 0.0207, 0.3062, 0.4534], ["Ga", "8e", 0.1431, 0.7556, 0.9477], ["Sn", "2a", 0, 0, 0], ["Se", "8e", 0.0138, 0.6417, 0.9559], ["Se", "8e", 0.0919, 0.8947, 0.7422], ["Se", "8e", 0.1961, 0.794, 0.2924]], "relaxed_in": "r²SCAN+rVV10", "starting_structure": "a measured one from the Crystallography Open Database"}, "notes_on_the_results": {"notes": ["Band gap (PBE0): 3.10 eV, direct, at Γ. r²SCAN+rVV10's own gap is 1.93 eV, and direct."]}, "run_times": {"this_calculation": ["PBE0 single point with band energies (42 atoms, 4 k-points, bands at 6 k-points): 2.2 min on 32 vCPUs (AMD EPYC)."]}}